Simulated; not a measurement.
{"formula": "BaSr2Ga4", "space_group": "Immm", "property": "plasma frequency and Fermi velocity", "method": {"name": "r²SCAN", "program": "The DFT code and BoltzTraP2 26.3.1", "known_error": "In our tests on 28 metals, its plasma frequencies missed the measured ones by 13% in the median and were mostly too high, most of all in the magnets Fe and FeSn, at 1.7 and 2.6 times the measured."}, "notes": ["BoltzTraP2 interpolated the bands from 1163 irreducible k-points. The sums over the Fermi surface are at 300 K, without spin–orbit coupling. The plasma frequency is Drude's, unscreened. All electrons are taken to have one mean free path λ, which isn't calculated. Correlations that make electrons heavier are left out."], "structure": {"cell": {"a": 4.408, "b": 4.972, "c": 19.357}, "sites": [["Ba", "2a", 0, 0, 0], ["Sr", "4j", 0.5, 0, 0.1843], ["Ga", "4i", 0, 0, 0.432], ["Ga", "4j", 0.5, 0, 0.3654]], "relaxed_in": "r²SCAN", "starting_structure": "a calculated one from the Alexandria database"}, "values": {"plasma_frequency_eV": 2.42, "rms_fermi_velocity_1e5_m_per_s": 2.91, "resistivity_times_mean_free_path_1e-16_ohm_m2": 27.3, "lowest_plasma_frequency_eV": 1.95, "highest_plasma_frequency_eV": 3.06, "resistivity_times_mean_free_path_along_best_axis_1e-16_ohm_m2": 16.7, "resistivity_times_mean_free_path_along_worst_axis_1e-16_ohm_m2": 43.1}, "ground_state": {"method": "r²SCAN", "program": "dft", "energy_above_hull_meV_per_atom": 31, "magnetic_order": "none"}, "notes_on_the_results": {"notes": ["The plasma frequency is 3.06 eV along a, 2.11 along b and 1.95 along c, with a root mean square of 2.42. On their own k-mesh, these sums have 0.80 states per eV and atom at the Fermi level.", "The resistivity times λ is 16.7 × 10⁻¹⁶ Ω m² along a, 37.5 along b and 43.1 along c, with a harmonic mean of 27.3."]}, "run_times": {"this_property": ["r²SCAN single point with band energies (7 atoms, 200 k-points, bands at 73 k-points): 26 s on 4 vCPUs (AMD EPYC).", "r²SCAN single point with band energies, 6 runs (7 atoms, 200 k-points): from 13 s (bands at 192 k-points) to 23 s (bands at 1,163 k-points) on 16 vCPUs (AMD EPYC), summing to 1.8 min.", "BoltzTraP2, band interpolation and Boltzmann transport, 4 runs (7 atoms, 5 bands): from 3 s (192 irreducible k-points) to 8 s (1,163 irreducible k-points) on 4 vCPUs (AMD EPYC), summing to 21 s.", "Together these used 31 vCPU-minutes."]}}